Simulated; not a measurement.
{"formula": "Sc3Ir2", "space_group": "P-3m1", "property": "optical response and colour of a metal", "method": {"name": "r²SCAN", "program": "dft", "known_error": "In our tests on 21 metals, its reflectance near 633 nm missed the measured one by 4 percentage points in the median, but by 19 to 28 in copper, TiN and AuAl₂, and in an earlier test by 38 in VN."}, "notes": ["The spectrum is that of independent particles, without local fields or spin–orbit coupling. The free electrons' damping isn't calculated, but taken as 0.1 eV. The transitions between bands are smeared by 0.1 eV, and their lifetimes, which would smooth peaks and dips, are left out.", "A reflectance is a flat surface's at normal incidence, and the colour is that of its mirror reflection in daylight. They and ε are means over polarisations. The film is free-standing and has that mean ε, and the sunlight is AM1.5G. The sphere is far smaller than the wavelength, and a value for a range is a mean over photon energy.", "The lowest plasmon is taken as the first energy at which ε₁ rises through zero with an ε₂ under 2, or under 5 if that zero is sharp. The strongest peak of energy loss can lie far higher. Over 8 eV ε₁ often grazes zero, so the plasmon can be many eV wide, and another zero could have counted. Its energy hasn't been tested against measurement."], "structure": {"cell": {"a": 4.481, "c": 5.605}, "sites": [["Sc", "1a", 0, 0, 0], ["Sc", "2d", "1/3", "2/3", 0.3404], ["Ir", "2d", "1/3", "2/3", 0.8346]], "relaxed_in": "r²SCAN", "starting_structure": "a calculated one from the Alexandria database"}, "values": {"unscreened_plasma_energy_of_free_electrons_eV": 3.88, "least_unscreened_plasma_energy_over_polarisations_eV": 3.41, "polarisation_of_plasmon_and_onset": "along c", "lowest_plasmon_eV": 12.2, "interband_onset_eV": null, "reflectance_percent": {"450 nm": 50, "550 nm": 53, "633 nm": 49, "650 nm": 48}, "permittivity_at_633_nm": {"ε1": 13, "ε2": 21}, "interband_ε2": {"0.5 eV": 45, "0.75 eV": 32, "1 eV": 20, "1.25 eV": 12, "1.5 eV": 8.7, "2 eV": 21, "3 eV": 11, "5 eV": 12}, "colour_CIELAB": {"L*": 78, "a*": -5, "b*": 2, "C*": 5}, "sunlight_absorbed_by_an_opaque_piece_percent": 49, "daylight_through_a_10_nm_film_percent": 19, "width_of_hyperbolic_range_eV": 0.0, "absorption_of_a_small_sphere_in_water_um2_per_um3": {"400 to 700 nm": 14, "700 to 1350 nm": 7.2}, "mean_interband_ε2_from_800_to_2500_nm": 22}, "ground_state": {"method": "r²SCAN", "program": "dft", "energy_above_hull_meV_per_atom": 31, "magnetic_order": "none"}, "notes_on_the_results": {"notes": ["The free electrons' plasma energy is 3.88 eV (3.4 across c and 4.7 along c). The plasmon is given for light polarised along c, where the crystal conducts best. That polarisation's ε₁ first rises through zero at 1.31 eV, but with an ε₂ of 7.7 that is too damped to count as a plasmon. The lowest zero that is sharp, or has little loss, is the plasmon at 12.20 eV.", "Up to 8 eV, the mean ε₂ of the transitions between bands has local peaks of 24 at 2.3 eV and 16 at 4.2 eV. For light polarised along c, the ε₂ of the transitions between bands is already over 1 at 0.3 eV, the lowest energy that is looked at, so no onset is given. A clear window, in which it stays under 1 just above the plasmon, is looked for only where the plasmon lies under 5 eV.", "At 633 nm, depending on the polarisation, it reflects 50% across c and 46% along c, a contrast of 4 points.", "Between 0.5 and 5 eV, a small sphere of it in water absorbs with its most prominent peak at 1.30 eV, where its cross-section for each volume is 11 μm² per μm³ and ε is −0.36 + 7.7i for the polarisation that absorbs most. By 5 eV that cross-section has risen further, to 42. The sphere's plasmon needs ε₁ near −3.5 and a small ε₂.", "From 2.39 eV to 3.13 eV, ε₁ is negative for one polarisation and positive for another, and that is the widest of several such stretches. But to count as hyperbolic it has to be larger in size than ε₂ in both, and no such range is 0.05 eV wide. Within that stretch it comes nearest at 2.53 eV, where ε is −4.1 + 21i across c and 3.1 + 15i along c."]}, "run_times": {"this_property": ["r²SCAN single point with independent-particle optics (5 atoms, 800 k-points, 89 bands, k·p interpolation between the k-points): 58 s on 4 vCPUs (AMD EPYC)."]}}